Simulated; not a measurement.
{"formula": "NbCl4", "space_group": "C2/m", "property": "Seebeck coefficient against doping and temperature", "of": {"carriers": "holes"}, "method": {"name": "Boltzmann equation at a constant relaxation time, on HSE06's bands with spin–orbit coupling, as our own script fitted them to its levels and r²SCAN's", "program": "The DFT code and BoltzTraP2 26.3.1", "known_error": "In our only tests with gaps over 1 eV in r²SCAN, on three oxides and TiCoSb, whose gaps reach 2.2 eV, it fell short of all 14 measured coefficients, typically by a third."}, "notes": ["BoltzTraP2 interpolated the bands from 109 k-points that symmetry leaves distinct, and misses further points near the edges by about 1 meV.", "Each mass is that of one parabolic band with as many holes and the same conductivity or Seebeck coefficient.", "The values without an axis are for grains of all orientations side by side. In so low a symmetry the axes are the conductivity's principal ones, which are found anew at each doping and temperature.", "While one sign of carrier conducts, the coefficient depends on how the relaxation time changes with energy, and not on its length. The second set of values has scattering in proportion to the density of states, which in doped crystals missed measurements by more, nearly always falling short, and sometimes had the wrong sign.", "The highest power factor is sought among the dopings of 10¹⁷ to 10²¹ per cm³ that give the coefficient the carriers' own sign, and leave the Fermi level within 0.5 eV of the gap.", "Doping only moves the Fermi level in the static crystal's bands, which is crude at 10²¹ per cm³. Phonon drag and polarons are left out, and whether the crystal can be so doped or so heated isn't calculated.", "The remaining notes are on the crystal's structure and ground state.", "The gap of a halide in r²SCAN+rVV10 is typically 25 to 35% too narrow, by our tests."], "caution": "Some of these results are doubtful; see the notes after them.", "structure": {"cell": {"a": 11.724, "b": 6.801, "c": 8.185, "beta": 131.88}, "sites": [["Nb", "4g", 0, 0.2194, 0], ["Cl", "4i", 0.2175, 0, 0.1807], ["Cl", "4i", 0.3099, 0, 0.8416], ["Cl", "8j", 0.0308, 0.2448, 0.3087]], "relaxed_in": "r²SCAN+rVV10", "starting_structure": "a measured one from the Crystallography Open Database"}, "values": {"net_doping_per_cm3": [1e+18, 1e+19, 1e+20, 1e+21], "seebeck_coefficient_microvolt_per_K": {"300 K": [785, 587, 388, 180], "600 K": [782, 584, 384, 176], "900 K": [780, 582, 383, 174]}, "seebeck_coefficient_with_scattering_by_density_of_states_microvolt_per_K": {"300 K": [794, 595, 396, 189], "600 K": [790, 591, 392, 184], "900 K": [782, 590, 391, 183]}, "seebeck_coefficient_by_axis_microvolt_per_K": {"best conducting": {"300 K": [789, 591, 392, 184], "600 K": [784, 586, 386, 178], "900 K": [782, 583, 384, 175]}, "second": {"300 K": [774, 575, 376, 169], "600 K": [777, 579, 379, 171], "900 K": [777, 579, 380, 172]}, "third": {"300 K": [772, 574, 375, 167], "600 K": [776, 577, 378, 170], "900 K": [774, 578, 378, 170]}}, "conductivity_over_relaxation_time_1e18_per_ohm_m_s": {"300 K": [0.00063, 0.0063, 0.063, 0.57], "600 K": [0.00035, 0.0035, 0.035, 0.32], "900 K": [0.00024, 0.0024, 0.024, 0.22]}, "conductivity_over_relaxation_time_by_axis_1e18_per_ohm_m_s": {"best conducting": {"300 K": [0.0014, 0.014, 0.14, 1.3], "600 K": [0.00081, 0.0081, 0.08, 0.73], "900 K": [0.00056, 0.0056, 0.055, 0.5]}, "second": {"300 K": [0.00033, 0.0033, 0.032, 0.29], "600 K": [0.00017, 0.0017, 0.017, 0.15], "900 K": [0.00012, 0.0012, 0.011, 0.1]}, "third": {"300 K": [0.00015, 0.0015, 0.015, 0.13], "600 K": [8e-05, 0.0008, 0.0079, 0.07], "900 K": [5.4e-05, 0.00053, 0.0053, 0.047]}}, "fermi_level_below_the_valence_band_top_eV": {"300 K": [-0.21, -0.15, -0.09, -0.03], "600 K": [-0.44, -0.32, -0.2, -0.08], "900 K": [-0.68, -0.5, -0.32, -0.13]}, "conductivity_mass_in_electron_masses": {"300 K": [45, 45, 45, 49], "600 K": [80, 80, 81, 89], "900 K": [120, 120, 120, 130]}, "seebeck_mass_in_electron_masses": {"300 K": [9.6, 9.6, 9.4, 8.0], "600 K": [4.7, 4.7, 4.6, 3.9], "900 K": [3.1, 3.1, 3.0, 2.6]}, "highest_power_factor_over_relaxation_time_1e10_W_per_m_K2_s": {"300 K": 1.9, "600 K": 1.0, "900 K": 0.68}, "doping_at_that_power_factor_per_cm3": {"300 K": 8e+20, "600 K": 7e+20, "900 K": 7e+20}, "seebeck_coefficient_at_that_power_factor_microvolt_per_K": {"300 K": 205, "600 K": 209, "900 K": 208}, "gap_of_these_bands_eV": 2.02}, "ground_state": {"method": "r²SCAN+rVV10", "program": "dft", "energy_above_hull_meV_per_atom": 0, "magnetic_order": "none"}, "notes_on_the_results": {"notes": ["The holes are so heavy that they may hop rather than move in bands, which the calculation assumes.", "The bands are r²SCAN's, corrected by a fit to HSE06's own levels at 41 k-points. Near the edges the fit misses a point that is left out of it by about 2 meV, on average.", "The bands have a gap of 2.02 eV, against a gap of 1.23 eV in r²SCAN with spin–orbit coupling.", "Within 0.3 eV of their top, the valence bands have maxima at the zone-boundary point k = (0, 0, 0.5) (one valley). Here k is in the reciprocal axes of the conventional cell. Valleys with a barrier of under 15 meV between them count as one."]}, "run_times": {"this_property": ["r²SCAN single point, 2 runs (10 atoms): 8 s (45 k-points) and 16 s (180 k-points) on 4 vCPUs (AMD EPYC).", "r²SCAN single point with band energies, 2 runs (10 atoms, 45 k-points): 10 s (bands at 20 k-points) and 15 s (bands at 69 k-points) on 4 vCPUs (AMD EPYC).", "r²SCAN+SOC single point with band energies, 4 runs (10 atoms, 45 k-points): from 8 s (bands at 12 k-points) to 21 s (bands at 82 k-points) on 16 vCPUs, summing to 52 s.", "Gaussian-process model of a hybrid's correction to the bands, 3 runs: 1 s each on 4 vCPUs (AMD EPYC), summing to 3 s.", "HSE06+SOC single point with band energies, 2 runs (10 atoms, 3×3×3 k-mesh, light settings): 55 s (bands at 18 k-points) and 62 s (bands at 13 k-points) on 16 vCPUs (AMD EPYC).", "BoltzTraP2, band interpolation and Boltzmann transport (10 atoms, 6 bands, 109 irreducible k-points): 4 s on 4 vCPUs (AMD EPYC).", "BoltzTraP2, band interpolation and search for valleys (10 atoms, 6 bands, 109 irreducible k-points): 2 s on 4 vCPUs (AMD EPYC).", "Together these used 49 vCPU-minutes."]}}